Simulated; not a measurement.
{"formula": "BaMn(CO3)F2", "space_group": "P6_3/m", "property": "Raman spectrum", "method": {"name": "harmonic modes at Γ, from force constants by displacements in r²SCAN+U, and Raman tensors by perturbation theory in PBEsol, with Placzek's formula for a powder's areas at 532 nm and 300 K, off resonance", "program": "The DFT code, with our own scripts for the modes, their symmetries and their areas", "known_error": "In our tests on 11 magnets with a gap, ten of them with a U, half of 62 measured Raman lines were met within 1.2%, and nine in ten within 3.8%."}, "notes": ["Strongest means of largest area. Widths aren't calculated, and a narrow line may stand taller.", "At third order the DFT code takes a magnet only in a GGA without a U, whose gap is usually far too narrow, and the response may then be several times too large. So the lines' areas, the permittivity and any longitudinal frequency are unsettled, and nothing that rests on them counts as a value.", "Only a few kinds of bond are examined in naming a mode's motion, so it may also stretch others.", "The magnetic order has less symmetry than the atoms, and the modes are averaged over its domains, so any splitting that it causes is left out.", "Scattering by magnons is left out.", "The remaining notes are on the crystal's structure and ground state.", "In our tests on oxides of divalent Mn or Ni, the gap in r²SCAN with a U was mostly too narrow, by up to 1.8 eV.", "r²SCAN+U can choose the wrong magnetic order, or give one to a crystal that really has none."], "caution": "Some of these results are doubtful; see the notes after them.", "structure": {"cell": {"a": 4.916, "c": 9.856}, "sites": [["Ba", "2b", 0, 0, 0], ["Mn", "2c", "1/3", "2/3", 0.25], ["C", "2d", "2/3", "1/3", 0.25], ["O", "6h", 0.373, 0.128, 0.25], ["F", "4f", "1/3", "2/3", 0.042]], "relaxed_in": "r²SCAN+U (U = 1.7 eV on Mn)", "starting_structure": "a measured one from the Crystallography Open Database"}, "values": {"lines_allowed_by_symmetry": 10, "strongest_line_cm-1": null, "strongest_line_percent_of_area": null, "strongest_line_efficiency_1e-9_per_cm_per_sr": null, "total_efficiency_1e-9_per_cm_per_sr": null, "lines": [{"frequency_cm-1": 91, "symmetry": "E2g", "area_percent_of_strongest": null, "kinetic_energy_and_motion": "Mn 53%, O 36%"}, {"frequency_cm-1": 174, "symmetry": "E1g", "area_percent_of_strongest": null, "kinetic_energy_and_motion": "O 54%, F 46%"}, {"frequency_cm-1": 211, "symmetry": "E2g", "area_percent_of_strongest": null, "kinetic_energy_and_motion": "F 95%"}, {"frequency_cm-1": 218, "symmetry": "Ag", "area_percent_of_strongest": null, "kinetic_energy_and_motion": "O 89%; turns CO₃ groups"}, {"frequency_cm-1": 239, "symmetry": "E1g", "area_percent_of_strongest": null, "kinetic_energy_and_motion": "F 54%, O 46%"}, {"frequency_cm-1": 243, "symmetry": "E2g", "area_percent_of_strongest": null, "kinetic_energy_and_motion": "O 45%, Mn 43%; stretches Mn–O"}, {"frequency_cm-1": 363, "symmetry": "Ag", "area_percent_of_strongest": null, "kinetic_energy_and_motion": "F 89%; stretches Mn–F"}, {"frequency_cm-1": 725, "symmetry": "E2g", "area_percent_of_strongest": null, "kinetic_energy_and_motion": "O 93%; bends CO₃ groups"}, {"frequency_cm-1": 1100, "symmetry": "Ag", "area_percent_of_strongest": null, "kinetic_energy_and_motion": "O 100%; stretches C–O symmetrically"}, {"frequency_cm-1": 1464, "symmetry": "E2g", "area_percent_of_strongest": null, "kinetic_energy_and_motion": "C 74%, O 26%; stretches C–O antisymmetrically"}], "optical_modes_by_where_symmetry_allows_them": {"Raman": "3Ag + 2E1g + 5E2g", "infrared": "4Au + 5E1u", "neither Raman nor infrared": "4Bg + 4Bu + 3E2u"}, "mean_electronic_permittivity_in_PBEsol": null}, "ground_state": {"method": "r²SCAN+U", "program": "dft", "energy_above_hull_meV_per_atom": 7, "magnetic_order": "antiferromagnetic"}, "notes_on_the_results": {"notes": ["By the unsettled areas, the line of largest area, at 174 cm⁻¹ and of symmetry E1g, has an efficiency of 89.6 × 10⁻⁹ per cm and steradian, and 36% of the area of all the lines. Together, they have 252 × 10⁻⁹ per cm and steradian.", "With a least direct gap of only 2.32 eV in PBEsol, the Raman strengths are rough, and in our test a gap of 1.2 eV gave ZnO the wrong strongest line. They grow fast as a gap narrows, so any error in the gap shows in them, and a laser of 2.33 eV that is near the real gap, or above it, gives other strengths, by resonance.", "A separate calculation of its harmonic spectrum, by frozen waves, found no imaginary mode at its own wavevectors."]}, "run_times": {"this_property": ["r²SCAN+U finite-difference Γ-point phonons with their ground state (32 atoms, 24 k-points, spin-polarised): 30 min on 16 vCPUs (AMD EPYC).", "PBEsol single point (32 atoms, 24 k-points, spin-polarised): 25 s on 4 vCPUs (AMD EPYC).", "PBEsol single point (32 atoms, 108 k-points, spin-polarised): 25 s on 16 vCPUs (AMD EPYC).", "PBEsol DFPT Raman tensors and χ⁽²⁾ with their ground state (32 atoms, 45 k-points, 96-point k-mesh for the field's response in a reduced basis, spin-polarised): 58 min on 16 vCPUs (AMD EPYC).", "PBEsol single point with band energies, 2 runs (32 atoms, 108 k-points, spin-polarised): 38 s (bands at 45 k-points) and 45 s (bands at 75 k-points) on 16 vCPUs (AMD EPYC).", "Together these used 24 vCPU-hours."]}}